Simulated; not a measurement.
{"formula": "Ti13Se24", "space_group": "P-1", "property": "band gap", "method": {"name": "HSE06, without phonons or spin–orbit coupling", "program": "dft", "known_error": "In our tests HSE06 closed several narrow gaps, of up to 0.3 eV, and an optical one of 0.75 eV. A zero can also be false where the real crystal has a lower symmetry."}, "notes": ["The calculation keeps the crystal's symmetry, so it could miss a gap that needs orbitals or charges to order, or atoms to pair."], "structure": {"cell": {"a": 9.431, "b": 9.448, "c": 10.723, "alpha": 67.78, "beta": 67.7, "gamma": 82.03}, "sites": [["Ti", "1a", 0, 0, 0], ["Ti", "1c", 0, 0.5, 0], ["Ti", "1d", 0.5, 0, 0], ["Ti", "2i", 0.0044, 0.4995, 0.66], ["Ti", "2i", 0.2435, 0.2604, 0.1683], ["Ti", "2i", 0.2445, 0.2422, 0.8373], ["Ti", "2i", 0.248, 0.2547, 0.4971], ["Ti", "2i", 0.4897, 0.0068, 0.3319], ["Se", "2i", 0.0423, 0.7023, 0.7509], ["Se", "2i", 0.043, 0.7065, 0.4175], ["Se", "2i", 0.0493, 0.7089, 0.0809], ["Se", "2i", 0.2057, 0.0368, 0.0898], ["Se", "2i", 0.2064, 0.0357, 0.7496], ["Se", "2i", 0.2069, 0.0461, 0.415], ["Se", "2i", 0.2883, 0.4531, 0.9172], ["Se", "2i", 0.2888, 0.4586, 0.2521], ["Se", "2i", 0.2897, 0.4527, 0.5876], ["Se", "2i", 0.4661, 0.7957, 0.5774], ["Se", "2i", 0.465, 0.7954, 0.2471], ["Se", "2i", 0.4654, 0.7932, 0.9155]], "relaxed_in": "r²SCAN", "starting_structure": "a guess, made by putting other elements into another crystal's structure, and relaxing or resizing it with learned potentials"}, "values": {"band_gap_eV": 0.0}, "ground_state": {"method": "r²SCAN", "program": "dft", "energy_above_hull_meV_per_atom": 0, "band_gap_eV": 0.0, "magnetic_order": "none"}, "run_times": {"this_property": ["HSE06 single point with band energies (37 atoms, 12 k-points, bands at 16 k-points): 2.2 min on 32 vCPUs (AMD EPYC).", "HSE06 single point (37 atoms, 12 k-points): 46 s on 32 vCPUs (AMD EPYC).", "Together these used 94 vCPU-minutes."]}}